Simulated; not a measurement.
{"formula": "TiMn2Al5", "space_group": "I4/mmm", "property": "electric field gradients and quadrupole couplings", "method": {"name": "r²SCAN", "program": "dft", "known_error": "In our tests on 74 crystals, none a known magnet or with a U, 83 quadrupole couplings lay typically 10% from the measured ones, but small ones can be far off, and in four salts with nearly degenerate d orbitals Fe's Mössbauer splittings were mostly 1.6 to 3 times too large."}, "notes": ["The gradients are for atoms at rest. Vzz is the tensor's principal value of largest size. A coupling is the size of eQVzz/h, for the isotope's tabulated quadrupole moment Q (Stone, IAEA, INDC(NDS)-0833, 2021). A site's number counts its element's sites in the structure's order.", "The gradients are those of the magnetic state, whose order, uneven filling of the orbitals or slight distortion can give a site a gradient or an asymmetry that the structure's symmetry forbids. Where it makes a site's atoms differ, the largest is given. An NQR line leaves out the hyperfine field of that order, which would split it.", "The remaining notes are on the crystal's structure and ground state.", "r²SCAN can give a metal moments that are too large, or that the real one lacks, and can choose the wrong order."], "caution": "Some of these results are doubtful; see the notes after them.", "structure": {"cell": {"a": 3.894, "c": 15.34}, "sites": [["Ti", "2a", 0, 0, 0], ["Mn", "4e", 0, 0, 0.2437], ["Al", "2b", 0, 0, 0.5], ["Al", "8g", 0, 0.5, 0.1342]], "relaxed_in": "r²SCAN", "starting_structure": "a calculated one from the Open Quantum Materials Database"}, "values": {"sites": {"Ti": {"Vzz_1e21_V_per_m2": -0.52, "asymmetry": 0.0, "isotope": "49Ti", "quadrupole_coupling_size_MHz": 3.13, "highest_NQR_line_MHz": 0.671}, "Mn": {"Vzz_1e21_V_per_m2": 3.78, "asymmetry": 0.0, "isotope": "55Mn", "quadrupole_coupling_size_MHz": 30.2, "highest_NQR_line_MHz": 9.06}, "Al1": {"Vzz_1e21_V_per_m2": 2.44, "asymmetry": 0.0, "Vzz_axis": "along c", "isotope": "27Al", "quadrupole_coupling_size_MHz": 8.66, "highest_NQR_line_MHz": 2.6}, "Al2": {"Vzz_1e21_V_per_m2": 1.52, "asymmetry": 0.22, "Vzz_axis": "at right angles to c", "isotope": "27Al", "quadrupole_coupling_size_MHz": 5.41, "highest_NQR_line_MHz": 1.61}}}, "ground_state": {"method": "r²SCAN", "program": "dft", "energy_above_hull_meV_per_atom": 0, "magnetic_order": "ferromagnetic"}, "notes_on_the_results": {"notes": ["By Löwdin's projections, Al1's p orbital along the axis of Vzz holds 0.63 electrons, and the two across it 0.80 each on average; Al2's p orbital along the axis of Vzz holds 0.73 electrons, and the two across it 0.85 each on average. These counts move charge from anions to cations, so they compare only between sites with like neighbours, and to about 0.03 electron. In our tests an imbalance of under 0.2 electron followed the gradient poorly.", "At Ti and Mn, a coarser mesh of k-points may change the gradient by up to a quarter, or by 0.04 × 10²¹ V/m² where it is small."]}, "run_times": {"this_property": ["r²SCAN single point with electric field gradients, 2 runs (8 atoms, spin-polarised): 24 s (1,728 k-points) and 40 s (3,456 k-points) on 16 vCPUs (AMD EPYC).", "r²SCAN single point (8 atoms, 784 k-points, spin-polarised): 36 s on 4 vCPUs (AMD EPYC).", "Together these used 19 vCPU-minutes."]}}